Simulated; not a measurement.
{"formula": "GaZrMoO6", "space_group": "P4_2nm", "property": "effective masses", "method": {"name": "r²SCAN+U without spin–orbit coupling or phonons, as the bare bands' conductivity masses, averaged over each edge's carriers at 300 K", "program": "The DFT code and BoltzTraP2 26.3.1"}, "notes": ["A carrier's mass is the harmonic mean over directions.", "The distance to the next band is the least at one k-point, among the states within 0.1 eV of the edge.", "The moments are held in their order, which a real crystal may have lost at 300 K. Another order, even of nearly the same energy, can halve or double a heavy mass.", "These masses can depend strongly on the U, and with the same U two codes differed by a quarter in one of our tests. Real carriers in such a crystal may hop as small polarons, which are left out.", "The remaining notes are on the crystal's structure and ground state.", "The gap in r²SCAN+U may be too narrow, but a U on Mo or W can also open a gap in a crystal that is really a metal.", "r²SCAN+U can choose the wrong magnetic order, or give one to a crystal that really has none.", "A U can give moments to a compound with one d electron that really has none, as it does the metal SrVO₃, and VO₂, whose ions really pair."], "caution": "Some of these results are doubtful; see the notes after them.", "structure": {"cell": {"a": 4.663, "c": 9.373}, "sites": [["Ga", "2a", 0, 0, 0], ["Zr", "2a", 0, 0, 0.3385], ["Mo", "2a", 0, 0, 0.6686], ["O", "4c", 0.1868, 0.1868, 0.833], ["O", "4c", 0.2026, 0.2026, 0.5049], ["O", "4c", 0.2088, 0.2088, 0.1598]], "relaxed_in": "r²SCAN+U (U = 2.7 eV on Mo)", "starting_structure": "a calculated one from the Alexandria database"}, "values": {"electron_mass_mₑ": 8.8, "electron_masses_by_direction_mₑ": {"in the ab plane": 7.0, "along c": 18}, "electron_density_of_states_mass_mₑ": 13, "effective_density_of_conduction_states_at_300_K_per_cm3": 1.2e+21, "conduction_bottom_at": "M", "distance_to_the_next_conduction_band_of_its_spin_eV": 0.05, "hole_mass_mₑ": 6.7, "hole_masses_by_direction_mₑ": {"in the ab plane": 6.7, "along c": 6.7}, "hole_density_of_states_mass_mₑ": 9.4, "effective_density_of_valence_states_at_300_K_per_cm3": 7.2e+20, "valence_top_at": "R", "distance_to_the_next_valence_band_of_its_spin_eV": 0.69}, "ground_state": {"method": "r²SCAN+U", "program": "dft", "energy_above_hull_meV_per_atom": 61, "magnetic_order": "antiferromagnetic"}, "notes_on_the_results": {"notes": ["HSE06 puts the conduction bottom at R, so the electrons' masses may differ from these."], "on_the_method": {"known_error": "We have no test on magnets or on bands as narrow as its electrons' and holes', whose masses depend strongly on the functional and the U, and whose real carriers often hop as small polarons."}}, "run_times": {"this_property": ["r²SCAN+U single point with band energies, 5 runs (18 atoms, 192 k-points, spin-polarised): from 27 s (bands at 64 k-points) to 75 s (bands at 320 k-points) on 16 vCPUs (AMD EPYC), summing to 4.1 min.", "BoltzTraP2, band interpolation and Boltzmann transport (18 atoms, 6 bands, 409 irreducible k-points): 7 s on 4 vCPUs (AMD EPYC).", "Together these used 67 vCPU-minutes."]}}